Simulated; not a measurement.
{"formula": "LaCu6In6", "space_group": "Immm", "property": "orbital make-up of the electronic states", "method": {"name": "r²SCAN, with Löwdin's projections of the states", "program": "our DFT code", "known_error": "In our tests on 61 crystals, our DFT code and VASP agreed within 0.05 eV on a centre and 1 point on a share nine times in ten, but another choice of orbitals often changes a share by 10 to 60% of itself, and typically moves a centre by 0.1 eV, or by 0.3 for an early metal's d and 0.7 for a metal's p."}, "notes": ["Our DFT code projects the states on free atoms' orbitals, made orthogonal by Löwdin's method, and our own script averages over energy, so counts and shares are approximate.", "A shell's centre is the mean energy of the middle 80% of its filled states, over all its element's atoms, and its marks are the means around their 10% and 90% points. Its count includes its share of the bonds, so a formally empty shell has one too.", "Energies are from the Fermi level, and states are counted down to −12 eV, or −17 for La 5d, In 5s and In 5p. A shell may have gaps between its marks, so its centre is a mean and needn't be a level. Weight in a distant band can pull a mark far out, and the centre too.", "Densities of states are of both spins, and are converged to about 5%, except beside narrow peaks and in dips. Those at the Fermi level are averaged over about 0.1 eV, so beside a steep edge they take in its tail.", "The rest of the states lies in shells that aren't named, such as most elements' outer s, or in no orbital, as between the atoms. Most metals' empty p shells aren't projected on, so their neighbours' counts and shares take in part of that weight.", "The d shell of La is wide enough to take in part of the neighbours' states, so its weight in the filled states and at the Fermi level can be too high.", "The f shell of La is empty in the free atom, so its count is mixed in from other states, and its weight in the filled states and at the Fermi level depends much on the projection.", "These states are calculated without spin–orbit coupling, which would split In 5p."], "structure": {"cell": {"a": 5.442, "b": 9.217, "c": 9.327}, "sites": [["La", "2a", 0, 0, 0], ["Cu", "4h", 0, 0.2646, 0.5], ["Cu", "8k", 0.25, 0.25, 0.25], ["In", "4g", 0, 0.3402, 0], ["In", "4i", 0, 0, 0.3456], ["In", "4j", 0.5, 0, 0.1906]], "relaxed_in": "r²SCAN", "starting_structure": "a calculated one from the Alexandria database"}, "values": {"filled_shells": {"La 5d": {"electrons_per_atom": 2.7, "centre_eV": -2.44, "lower_mark_eV": -6.4, "upper_mark_eV": -0.4}, "La 4f": {"electrons_per_atom": 0.1, "centre_eV": -1.85, "lower_mark_eV": -4.5, "upper_mark_eV": -0.2}, "Cu 3d": {"electrons_per_atom": 9.7, "centre_eV": -3.18, "lower_mark_eV": -4.1, "upper_mark_eV": -2.3}, "In 5s": {"electrons_per_atom": 1.2, "centre_eV": -5.8, "lower_mark_eV": -9.1, "upper_mark_eV": -1.8}, "In 5p": {"electrons_per_atom": 2.3, "centre_eV": -3.43, "lower_mark_eV": -7.7, "upper_mark_eV": -0.7}}, "states_at_the_fermi_level_per_eV_per_atom": 0.24, "mean_states_per_eV_per_atom_in_ranges_from_the_fermi_level": {"−1.5 to 0 eV": 0.42, "−0.3 to 0 eV": 0.26, "0 to 0.3 eV": 0.26, "0 to 1.5 eV": 0.29}, "shares_at_the_fermi_level_percent": {"In 5p": 47, "La 5d": 17, "Cu 3d": 13, "In 5s": 9, "La 4f": 3, "the rest": 12}, "states_at_the_fermi_level_per_eV_per_atom_of_its_element": {"La 5d": 0.52, "La 4f": 0.078, "Cu 3d": 0.066, "In 5s": 0.047, "In 5p": 0.24}}, "ground_state": {"method": "r²SCAN", "program": "our DFT code", "energy_above_hull_meV_per_atom": 20, "magnetic_order": "none"}, "notes_on_the_results": {"notes": ["Within 1.5 eV of the Fermi level the density of states, per eV and atom and averaged over about 0.1 eV, is highest (0.58) at −1.25 eV. Within 1.5 eV of the Fermi level it is lowest (0.24) at the Fermi level."]}, "run_times": {"this_property": ["Our DFT code, r²SCAN single point with density of states (13 atoms, 8×8×8 k-mesh, 14×14×14 k-mesh for the density of states): 77 s on 16 vCPUs (AMD EPYC)."]}}